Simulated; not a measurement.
{"formula": "In2SnTe4", "space_group": "P-42m", "property": "spin–orbit splittings at the band edges", "method": {"name": "r²SCAN with spin–orbit coupling", "program": "dft", "known_error": "In our tests on 11 semiconductors with no atom heavier than tellurium, r²SCAN's split-off energies were typically 5% under the measured ones (in Carrier and Wei, arXiv:cond-mat/0403409), while its gaps are usually too narrow, and its spin splittings have had only one test against measurement (Sakano et al., arXiv:1205.3005)."}, "notes": ["The bands, and so the gap, were made self-consistent with spin–orbit coupling, with no atom moved.", "The remaining notes are on the crystal's structure and ground state.", "With spin–orbit coupling a gap in r²SCAN+rVV10 is usually too narrow, so it needn't be nearer the real one than the gap without."], "caution": "The crystal's structure or ground state is in some doubt; see the notes after the results.", "structure": {"cell": {"a": 6.253, "c": 7.058}, "sites": [["In", "2e", 0.5, 0, 0], ["Sn", "1b", 0.5, 0.5, 0.5], ["Te", "4n", 0.2194, 0.2194, 0.2449]], "relaxed_in": "r²SCAN+rVV10", "starting_structure": "a calculated one from the Alexandria database"}, "values": {"r²SCAN_gap_without_the_coupling_eV": 0.14, "r²SCAN_gap_with_the_coupling_eV": 0.0}, "ground_state": {"method": "r²SCAN+rVV10", "program": "dft", "energy_above_hull_meV_per_atom": 130, "magnetic_order": "none"}, "notes_on_the_results": {"notes": ["With the coupling any gap is under 0.05 eV in this functional, so there are no band edges to tell of.", "HSE06 with the coupling keeps a gap, of 0.16 eV.", "The remaining notes are on the crystal's structure and ground state.", "In r²SCAN+rVV10, a gap as narrow as this crystal's is often half the real one, or less.", "Spin–orbit coupling takes the ground state's density of states at the Fermi level from 0.00 to 0.04 per eV per atom."]}, "run_times": {"this_property": ["r²SCAN single point, 2 runs (7 atoms): 7 s (36 k-points) and 10 s (150 k-points) on 4 vCPUs (AMD EPYC).", "r²SCAN single point with band energies, 3 runs (7 atoms, 5×5×5 k-mesh): from 17 s (bands at 32 k-points) to 23 s (bands at 69 k-points) on 4 vCPUs (AMD EPYC), summing to 59 s.", "r²SCAN+SOC single point with band energies (7 atoms, 54 k-points, with a search for the band edges over many further k-points): 32 s on 16 vCPUs (AMD EPYC).", "Together these used 14 vCPU-minutes."]}}